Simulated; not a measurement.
{"formula": "SrRhGa2", "space_group": "Pnma", "property": "electric field gradients and quadrupole couplings", "method": {"name": "r²SCAN", "program": "dft", "known_error": "In our tests on 74 crystals, 83 quadrupole couplings of various elements lay typically 10% from the measured ones, and within 25% four times in five, though small ones can be far off."}, "notes": ["The gradients are for atoms at rest. Vzz is the tensor's principal value of largest size. A coupling is the size of eQVzz/h, for the isotope's tabulated quadrupole moment Q (Stone, IAEA, INDC(NDS)-0833, 2021)."], "caution": "Some of these results are doubtful; see the notes after them.", "structure": {"cell": {"a": 7.604, "b": 6.787, "c": 6.241}, "sites": [["Sr", "4c", 0.0337, 0.25, 0.1113], ["Rh", "4c", 0.3558, 0.25, 0.8436], ["Ga", "8d", 0.1508, 0.0601, 0.5854]], "relaxed_in": "r²SCAN", "starting_structure": "a calculated one from the Alexandria database"}, "values": {"sites": {"Sr": {"Vzz_1e21_V_per_m2": 5.41, "asymmetry": 0.82, "isotope": "87Sr", "quadrupole_coupling_size_MHz": 39.9, "highest_NQR_line_MHz": 6.27}, "Rh": {"Vzz_1e21_V_per_m2": -4.12, "asymmetry": 0.6}, "Ga": {"Vzz_1e21_V_per_m2": 9.51, "asymmetry": 0.51, "Vzz_axis": "at 56° to its shortest bond (to Ga)", "isotope": "69Ga", "quadrupole_coupling_size_MHz": 39.3, "highest_NQR_line_MHz": 20.5}}}, "ground_state": {"method": "r²SCAN", "program": "dft", "energy_above_hull_meV_per_atom": 58, "magnetic_order": "none"}, "notes_on_the_results": {"notes": ["By Löwdin's projections, Ga's p orbital along the axis of Vzz holds 0.64 electrons, and the two across it 0.76 each on average. These counts move charge from anions to cations, so they compare only between sites with like neighbours, and to about 0.03 electron. In our tests an imbalance of under 0.2 electron followed the gradient poorly.", "At Sr and Rh, a coarser mesh of k-points may change the gradient by up to a quarter, or by 0.04 × 10²¹ V/m² where it is small.", "Where the asymmetry is near 1, Vzz's sign and axis say little."]}, "run_times": {"this_property": ["r²SCAN single point with electric field gradients, 2 runs (16 atoms): 18 s (300 k-points) and 35 s (588 k-points) on 16 vCPUs (Intel Xeon).", "r²SCAN single point (16 atoms, 300 k-points): 35 s on 16 vCPUs (Intel Xeon).", "Together these used 23 vCPU-minutes."]}}